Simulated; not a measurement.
{"formula": "La2Pd3GaSn4", "space_group": "P-4m2", "property": "relaxed structure and formation energy", "method": {"name": "r²SCAN", "program": "dft", "known_error": "On alloys and other crystals with few anions or none in our tests, it missed measured formation enthalpies by 0.05 eV per atom and volumes by 1.5% on average. Its competing phases and elements may have used any of our builds. Put on one zero, their energies agreed within 0.13 meV per atom in nine of ten, but about one magnetic run in fifty ended in another state."}, "notes": ["A learned potential took the relaxation's first steps, and DFT finished it. No distortion of lower symmetry was looked for, except any that an order of spins or orbitals brings, so the crystal may be unstable against one.", "The values with spin–orbit coupling rest on a further run, with no atom moved. All the others leave it out.", "The hull is built from a list of measured and predicted phases of these elements, in the same method. Most of those were relaxed by a learned potential and then loosely by DFT, which in a few left the potential's cell as it was.", "In our tests the cohesive energies of 22 transition metals missed by 0.4 eV per atom on average, and a compound carries its elements' errors in proportion.", "The states at the Fermi level are averaged over about 0.1 eV.", "A label such as Pd1 counts that element's sites, in the structure's order.", "Our list of phases has no other structure of this formula, so none was compared.", "r²SCAN puts grey tin, the reference for Sn, about 0.1 eV per atom too far below white tin, the metal (against the real difference in Mehl et al., arXiv:2010.07168). So a metal's formation energy can be about 0.1 eV too high for each Sn atom, as our fit to measured intermetallics also finds, with a wide scatter. That changes its energy above the hull only where elemental Sn is a competing phase."], "structure": {"cell": {"a": 4.542, "c": 11.123}, "sites": [["La", "2g", 0, 0.5, 0.2481], ["Pd", "1a", 0, 0, 0], ["Pd", "2g", 0, 0.5, 0.6299], ["Ga", "1b", 0.5, 0.5, 0], ["Sn", "1c", 0.5, 0.5, 0.5], ["Sn", "1d", 0, 0, 0.5], ["Sn", "2g", 0, 0.5, 0.8639]], "relaxed_in": "r²SCAN", "before_relaxation": {"source": "a calculated one from the Alexandria database", "space_group": "P-4m2", "cell": {"a": 4.536, "c": 11.33}, "sites": [["La", "2g", 0, 0.5, 0.2485], ["Pd", "1a", 0, 0, 0], ["Pd", "2g", 0, 0.5, 0.6321], ["Ga", "1b", 0.5, 0.5, 0], ["Sn", "1c", 0.5, 0.5, 0.5], ["Sn", "1d", 0, 0, 0.5], ["Sn", "2g", 0, 0.5, 0.8628]]}}, "values": {"formation_energy_eV_per_atom": -0.789, "energy_above_hull_meV_per_atom": 26, "cohesive_energy_eV_per_atom": 4.39, "band_gap_eV": 0.0, "states_at_fermi_level_per_eV_per_atom": 0.38, "unenhanced_sommerfeld_coefficient_mJ_per_K2_per_mol_of_atoms": 0.89, "density_g_per_cm3": 8.26, "volume_Å3_per_atom": 22.95, "magnetic_order": "none", "formation_energy_with_spin_orbit_eV_per_atom": -0.786, "band_gap_with_spin_orbit_eV": 0.0, "states_at_fermi_level_with_spin_orbit_per_eV_per_atom": 0.38, "dimensions_of_bonding": 3, "is_polar": false, "nearest_neighbours_Å": {"Pd–Sn": 2.6, "Ga–Sn": 2.73, "La–Sn": 3.45}, "neighbours": {"La": "8 Sn (4 at 3.45 and 4 at 3.61 Å), 6 Pd (4 at 3.49 and 2 at 3.57 Å) and 2 Ga at 3.57 Å [1 more Sn at 4.27 Å]", "Pd1": "4 Sn at 2.73 Å, 4 Ga at 3.21 Å and 4 La at 3.57 Å", "Pd2": "5 Sn (1 at 2.60 and 4 at 2.69 Å) and 4 La at 3.49 Å", "Ga": "4 Sn at 2.73 Å, 4 Pd at 3.21 Å and 4 La at 3.57 Å", "Sn1 and Sn2": "4 Pd at 2.69 Å, 4 Sn at 3.21 Å and 4 La at 3.61 Å [distorted cuboctahedron]", "Sn3": "3 Pd (1 at 2.60 and 2 at 2.73 Å), 2 Ga at 2.73 Å and 4 La at 3.45 Å"}, "lowest_mixture_of_other_formulas": [{"formula": "La3Pd4Sn6", "space_group": "Pnma", "share_of_atoms": 0.693, "formation_energy_eV_per_atom": -0.867, "structure_is_from": "the Materials Project"}, {"formula": "PdGa", "space_group": "P2_13", "share_of_atoms": 0.12, "formation_energy_eV_per_atom": -0.656, "structure_is_from": "the Materials Project"}, {"formula": "La2PdSn6", "space_group": "Cmce", "share_of_atoms": 0.12, "formation_energy_eV_per_atom": -0.668, "structure_is_by_analogy": true}, {"formula": "LaPdGa3", "space_group": "Cmcm", "share_of_atoms": 0.067, "formation_energy_eV_per_atom": -0.816, "structure_is_by_analogy": true}], "energy_above_that_mixture_meV_per_atom": 26}, "notes_on_the_results": {"notes": ["The formation energy is relative to double hcp La, fcc Pd (ferromagnetic in r²SCAN, unlike the real metal; the moments lower that metal by about 10 meV per Pd atom), α-Ga and grey Sn.", "No lower state came from starting with parallel or opposed spins."]}, "run_times": {"relaxation_and_ground_state": ["The learned potential PET-MAD, first guess at the structure, which DFT may not use (10 atoms): 14 s on 4 vCPUs (AMD EPYC).", "r²SCAN single point, 7 runs (10 atoms): from 15 s (144 k-points, light settings) to 35 s (144 k-points, spin-polarised, light settings) on 4 vCPUs (AMD EPYC), summing to 2.9 min.", "r²SCAN single point, 4 runs (20 atoms, 72 k-points, spin-polarised, light settings): 17 to 25 s each on 16 vCPUs (AMD EPYC), summing to 84 s.", "r²SCAN relaxation (10 atoms, 192 k-points, 6 steps): 16 s on 16 vCPUs (AMD EPYC).", "r²SCAN single point with band energies (10 atoms, 196 k-points, bands at 121 k-points): 15 s on 16 vCPUs (AMD EPYC).", "r²SCAN single point with density of states (10 atoms, 147 k-points, 1,176-point k-mesh for the density of states): 14 s on 16 vCPUs (AMD EPYC).", "r²SCAN+SOC single point with density of states (10 atoms, 147 k-points, 1,176-point k-mesh for the density of states): 47 s on 16 vCPUs (AMD EPYC).", "Together these used 60 vCPU-minutes."]}}